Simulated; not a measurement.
{"formula": "AlRhF6", "space_group": "R-3", "property": "Seebeck coefficient against doping and temperature", "of": {"carriers": "electrons"}, "method": {"name": "Boltzmann equation at a constant relaxation time, on HSE06's bands with spin–orbit coupling, as our own script fitted them to its levels and r²SCAN's", "program": "The DFT code and BoltzTraP2 26.3.1", "known_error": "In our only tests with gaps over 1 eV in r²SCAN, on three oxides and TiCoSb, whose gaps reach 2.2 eV, it fell short of all 14 measured coefficients, typically by a third."}, "notes": ["BoltzTraP2 interpolated the bands from 98 k-points that symmetry leaves distinct, and misses further points near the edges by about 1 meV.", "Each mass is that of one parabolic band with as many electrons and the same conductivity or Seebeck coefficient.", "The values without an axis are for grains of all orientations side by side.", "While one sign of carrier conducts, the coefficient depends on how the relaxation time changes with energy, and not on its length. The second set of values has scattering in proportion to the density of states, which in doped crystals missed measurements by more, nearly always falling short, and sometimes had the wrong sign.", "Doping only moves the Fermi level in the static crystal's bands, which is crude at 10²¹ per cm³. Phonon drag and polarons are left out, and whether the crystal can be so doped or so heated isn't calculated.", "The remaining notes are on the crystal's structure and ground state.", "In our tests on compounds of Rh, Ir, Pd, Pt or Au with oxygen or a halogen, the gap in r²SCAN was typically 30 to 50% narrower than HSE06's, which may itself be too wide."], "caution": "Some of these results are doubtful; see the notes after them.", "values": {"net_doping_per_cm3": [1e+18, 1e+19, 1e+20, 1e+21], "seebeck_coefficient_microvolt_per_K": {"300 K": [-771, -573, -375, -184], "600 K": [-835, -636, -438, -240], "900 K": [-863, -664, -466, -267]}, "seebeck_coefficient_with_scattering_by_density_of_states_microvolt_per_K": {"300 K": [-714, -516, -319, -134], "600 K": [-796, -597, -399, -204], "900 K": [-834, -636, -438, -240]}, "seebeck_coefficient_by_axis_microvolt_per_K": {"a": {"300 K": [-777, -578, -381, -190], "600 K": [-838, -640, -441, -243], "900 K": [-862, -664, -465, -266]}, "c": {"300 K": [-766, -567, -370, -178], "600 K": [-832, -633, -435, -238], "900 K": [-864, -665, -467, -268]}}, "conductivity_over_relaxation_time_1e18_per_ohm_m_s": {"300 K": [0.0059, 0.059, 0.58, 5.4], "600 K": [0.004, 0.04, 0.4, 3.8], "900 K": [0.0028, 0.028, 0.28, 2.7]}, "conductivity_over_relaxation_time_by_axis_1e18_per_ohm_m_s": {"a": {"300 K": [0.0042, 0.042, 0.41, 3.9], "600 K": [0.003, 0.03, 0.29, 2.8], "900 K": [0.0021, 0.021, 0.21, 2.0]}, "c": {"300 K": [0.0092, 0.092, 0.92, 8.4], "600 K": [0.006, 0.06, 0.6, 5.6], "900 K": [0.0043, 0.043, 0.42, 4.0]}}, "fermi_level_above_the_conduction_band_bottom_eV": {"300 K": [-0.17, -0.11, -0.05, 0.02], "600 K": [-0.4, -0.28, -0.17, -0.04], "900 K": [-0.65, -0.48, -0.3, -0.11]}, "conductivity_mass_in_electron_masses": {"300 K": [4.8, 4.8, 4.8, 5.2], "600 K": [7.1, 7.1, 7.1, 7.5], "900 K": [9.9, 9.9, 10, 10]}, "seebeck_mass_in_electron_masses": {"300 K": [8.6, 8.6, 8.6, 8.3], "600 K": [7.0, 7.0, 7.0, 6.8], "900 K": [5.8, 5.8, 5.8, 5.6]}, "highest_power_factor_over_relaxation_time_1e10_W_per_m_K2_s": {"300 K": 18, "600 K": 22, "900 K": 19}, "doping_at_that_power_factor_per_cm3": {"300 K": 1e+21, "600 K": 1e+21, "900 K": 1e+21}, "seebeck_coefficient_at_that_power_factor_microvolt_per_K": {"300 K": -184, "600 K": -240, "900 K": -267}, "gap_of_these_bands_eV": 4.36}, "structure": {"cell": {"a": 4.847, "c": 13.091}, "sites": [["Al", "3a", 0, 0, 0], ["Rh", "3b", 0, 0, 0.5], ["F", "18f", 0.0182, 0.3725, 0.7459]], "relaxed_in": "r²SCAN", "starting_structure": "a calculated one from the Alexandria database"}, "ground_state": {"method": "r²SCAN", "program": "dft", "energy_above_hull_meV_per_atom": 40, "magnetic_order": "none"}, "notes_on_the_results": {"notes": ["The bands are r²SCAN's, corrected by a fit to HSE06's own levels at 62 k-points. Near the edges the fit misses a point that is left out of it by about 1 meV, on average.", "The bands have a gap of 4.36 eV, against a gap of 2.46 eV in r²SCAN with spin–orbit coupling.", "Within 0.3 eV of their bottom, the conduction bands have minima at the zone-boundary point k = (0, 0.5, 1) (3 valleys) and at the zone-boundary point k = (0, 0, 1.5) (one valley, 0.22 eV higher). Here k is in the reciprocal axes of the conventional cell. Valleys with a barrier of under 15 meV between them count as one.", "The highest power factor is sought among the dopings of 10¹⁷ to 10²¹ per cm³ that give the coefficient the carriers' own sign, and leave the Fermi level within 0.5 eV of the gap. At 300, 600 and 900 K it is still rising at one of those limits."]}, "run_times": {"this_property": ["r²SCAN+SOC single point with band energies, 3 runs (8 atoms, 100 k-points): from 4 s to 6 s (both of those: bands at 28 k-points) on 16 vCPUs (AMD EPYC), summing to 16 s.", "r²SCAN+SOC single point with band energies (8 atoms, 100 k-points, bands at 14 k-points): 10 s on 4 vCPUs (Intel Xeon).", "Gaussian-process model of a hybrid's correction to the bands, 3 runs: 1 to 2 s each on 4 vCPUs (AMD EPYC), summing to 4 s.", "HSE06+SOC single point with band energies, 2 runs (8 atoms, 4×4×4 k-mesh, light settings): 42 s (bands at 20 k-points) and 46 s (bands at 28 k-points) on 16 vCPUs (AMD EPYC).", "BoltzTraP2, band interpolation and Boltzmann transport (8 atoms, 5 bands, 98 irreducible k-points): 7 s on 4 vCPUs (AMD EPYC).", "BoltzTraP2, band interpolation and search for valleys (8 atoms, 5 bands, 98 irreducible k-points): 3 s on 4 vCPUs (AMD EPYC).", "Together these used 29 vCPU-minutes."]}}